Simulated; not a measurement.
{"material": "amorphous Hf₅₂Si₃₂Sr₁₆ oxide", "family": "amorphous high-κ oxides", "design": {"base": "Hf", "second": "Si", "second_percent": 32, "third": "Sr", "third_percent": 16, "fourth": null, "fourth_percent": 0, "nitrogen": 0}, "nominal_atomic_percent": {"Hf": 18.31, "O": 64.79, "Si": 11.27, "Sr": 5.63}, "method": "The learned potential PET-MAD-S 1.6 cooled 6 melts of about 98 atoms (starting temperature 4000 to 4500 K) at 88 to 98 K/ps, with its pressure corrected to DFT's, to 45% of their starting temperature, and then to 300 K in a few ps. r²SCAN+rVV10 then relaxed each glass's atoms and volume at 0 K. Springs kept the hot anions from pairing. So fast a quench leaves more disorder than a real glass has, and the composition may really crystallise or unmix. VASP then calculated the cells in r²SCAN+rVV10 at one k-point, without spin. A cell counts as relaxed if no force is over 0.15 eV/Å. A learned potential proposes how the ions follow a strain or a field, and directions in which it slides are pinned. That can leave one cell's modulus a fifth too high. The moduli are Voigt's averages, an upper bound. Neighbours are counted within 1.32 times the cation's usual distance to its three nearest anions, and their means are over the cations. The mean bond length averages each kind of bond's median. The formation energy is from the elements' crystals and molecules, whose runs had their own cutoff and k-meshes, with no correction. The electrons' responses are plain r²SCAN's. The spectrum is of independent electrons on a finer mesh, with the empty bands raised by HSE06's shift. Tauc's line is fitted where α is 30,000 to 200,000 per cm, and no gap is given where it ends well below the cells' lowest transitions. The index is at 633 nm, from ε∞ in a finite field, with that spectrum's dispersion.", "check_against_measurements": {"summary": "Against measurements on dense films and bulk glasses of oxides and oxynitrides, this method's mean error, and its root-mean-square error in a change, were: density 1% low and 5% (45 cases); Young's modulus 18% low and 21% (29 cases); index 1% high and 3% (34 cases); dielectric constant κ 3% low and 37% (76 cases); Tauc gap 13% low and 23% (31 cases, and 1 with no value). Over amorphous materials of all sorts, they were 1% high and 2% for 50 bond lengths, and 1% high and 13% for 53 coordination numbers. No formation energy or thermal conductivity was compared.", "properties": {"density": {"bar": "met", "least_change_taken_as_resolved": "12%"}, "Young's modulus": {"bar": "missed, with an error in a change of 21% (23% among films), against a bar of 11% and 64% for predicting no change", "least_change_taken_as_resolved": "26%"}, "refractive index": {"bar": "missed, with an error in a change of 4.1% among films, against a bar of 3.5% and 19% for predicting no change", "least_change_taken_as_resolved": "7%"}, "dielectric constant κ": {"bar": "missed, with an error in a change of 37% (45% among films), against a bar of 15% and 90% for predicting no change", "least_change_taken_as_resolved": "57%"}, "Tauc gap": {"bar": "missed, with an error in a change of 23%, against a bar of 9% and 39% for predicting no change", "least_change_taken_as_resolved": "26%"}, "mean bond length": {"bar": "missed, with an error in a change of 2.7% among films, against a bar of 2% and 22% for predicting no change", "least_change_taken_as_resolved": "4%"}, "mean coordination number": {"bar": "missed, with an error in a change of 13% (15% among films), against a bar of 10% and 69% for predicting no change", "least_change_taken_as_resolved": "17%"}}}, "density_g_per_cm3": {"mean": 6.149, "standard_error": 0.1, "cells": 6}, "youngs_modulus_gpa": {"mean": 90.581, "standard_error": 3.805, "cells": 6}, "refractive_index": {"mean": 1.814, "standard_error": 0.017, "cells": 4}, "static_dielectric_constant": {"mean": 10.851, "standard_error": 0.606, "cells": 4}, "tauc_gap_ev": {"mean": 5.856, "standard_error": 0.087, "cells": 4}, "mean_coordination": {"mean": 5.502, "standard_error": 0.033, "cells": 6}, "mean_bond_length_angstrom": {"mean": 2.084, "standard_error": 0.004, "cells": 6}, "formation_energy_ev_per_atom": {"mean": -3.434, "standard_error": 0.008, "cells": 6}, "reuss_lower_bound_on_youngs_modulus_gpa": 79.926, "neighbours": {"Hf": {"O": {"number": 5.991, "median_distance_angstrom": 2.088}}, "O": {"Hf": {"number": 1.698, "median_distance_angstrom": 2.088}, "Si": {"number": 0.693, "median_distance_angstrom": 1.629}, "Sr": {"number": 0.598, "median_distance_angstrom": 2.597}}, "Si": {"O": {"number": 4.0, "median_distance_angstrom": 1.629}}, "Sr": {"O": {"number": 6.909, "median_distance_angstrom": 2.597}}}, "spectrum": {"note": "Near and below the gap it includes the defect states that so fast a quench leaves.", "photon_energy_ev": [4.9, 5.4, 5.9, 6.4, 6.9, 7.4, 7.9, 8.4, 8.9], "epsilon_2": [0.0, 0.003, 0.055, 0.263, 0.84, 1.903, 2.905, 3.388, 3.6]}, "notes_on_the_results": {"remarks": ["HSE06's highest filled and lowest empty levels at Γ, which may be a defect's, lie 5.87, 5.42, 5.24, 5.55 eV apart in the cells. It puts the six levels on each side of the gap 1.13 eV further apart, on average, than r²SCAN does.", "Tauc's line is fitted to the cells' mean r²SCAN spectrum of independent electrons, raised by that much, where α is 30,000 to 200,000 cm⁻¹. α first reaches 10,000 cm⁻¹ at 6.00 eV and 100,000 cm⁻¹ at 6.80 eV.", "The cells' own indices are 1.823, 1.854, 1.772, 1.806, and those cells' mean density is 6.124 g/cm³."]}, "run_times": ["melt and quench on the learned potential PET-MAD-S 1.6 (with VASP's single points, to correct its pressure), 6 runs (97 to 99 atoms): 8,129 to 9,048 s each on 4 vCPUs (AMD EPYC).", "r²SCAN+rVV10 relaxation in VASP, 6 runs (97 to 99 atoms): 225 to 563 s each on 16 vCPUs (AMD EPYC, Intel Xeon).", "r²SCAN response to a field in VASP, 4 runs (97 to 99 atoms): 673 to 2,164 s each on 16 vCPUs (AMD EPYC, Intel Xeon).", "r²SCAN+rVV10 force constants in VASP, 4 runs (97 to 99 atoms): 729 to 1,320 s each on 16 vCPUs (AMD EPYC).", "r²SCAN+rVV10 elastic constants in VASP, 6 runs (97 to 99 atoms): 710 to 2,365 s each on 16 vCPUs (AMD EPYC, Intel Xeon).", "HSE06 levels in VASP, 4 runs (97 to 99 atoms): 121 to 251 s each on 16 vCPUs (AMD EPYC, Intel Xeon).", "r²SCAN optical spectrum in VASP, 4 runs (97 to 99 atoms): 687 to 1,044 s each on 16 vCPUs (AMD EPYC)."]}